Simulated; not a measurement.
{"material": "amorphous SiO₂/largely crystalline HfO₂ with an oxide layer of 75% Ti and 25% Te", "family": "dipole layers between amorphous silica and largely crystalline hafnia", "design": {"dopant": "Ti", "codopant": "Te", "share": 25}, "added_cations_1e14_per_cm2": {"Te": 1.81, "Ti": 5.44}, "method": "Learned potentials made this structure. NEP89 quenched the two films, and PET-MAD relaxed them, and then, with every mass set to 25 u, melted the middle of the stack at 5000 K, held it at 3200 K for 4.5 ps, cooled it to 1400 K in 9 ps and then to 100 K, and relaxed it. r²SCAN at 500 eV (PAW, Γ point, dipole correction) then relaxed it for up to 12 steps, towards 0.12 eV/Å. Atoms tagged 0 stayed where the potentials put them, and those tagged 2 moved as one body. The undoped stacks' and crystalline oxides' values were calculated beforehand in the DFT code, with the same PAW files. A threshold shift is the vacuum step of a blank, which is the same stack with a layer of HfO₂, less this stack's.", "check_against_measurements": "This method missed its check: for six elements, differences between mean shifts were 0.32 V off, where 0.25 was allowed and predicting no change gives 0.44. That supports a large change's direction, and not its size. The other quantities are unchecked. No measured shift was compared for Te. Measured with Ti alone, in other stacks: about +0.25 V for 1 nm of its oxide (Maeng et al., Applied Physics Letters 96, 082905, 2010).", "limits": "There is no silicon channel, gate metal or fixed charge, and the layer was put at the interface by hand. The potentials have no explicit long-range electrostatics. PET-MAD's energies favour large dipoles more than r²SCAN's do, so it probably exaggerates differences between layers. The slab's free faces can set its gap. The melt's height is fixed by an assumed volume for each oxide, which the added thickness mostly repeats.", "note": "This is one small glass. Its step scatters from glass to glass by 0.6 to 1.2 V, depending on the layer, so only the mean of many is a prediction. A state's shares are as the DFT code divides it among the atoms, and another division would give other shares.", "zero_of_the_shifts": "The blank only adds HfO₂ to HfO₂, which should shift nothing, yet its vacuum step lies 0.26 ± 0.05 V from that of the stack with no layer, for an unknown cause. So the zero of these shifts is unsure by about that much, and those from the blank were mostly more negative than the measured ones.", "threshold_shift_of_all_cells_V": {"mean": -0.373, "standard_error": 0.063, "cells": 126, "mean_from_the_stack_with_no_layer": -0.104}, "r2SCAN": {"vacuum_step_hafnia_less_silica_eV": 0.413, "slab_gap_eV": 1.973, "highest_filled_state_shares": {"Si": 0.0, "O": 0.94, "Hf": 0.06, "Ti": 0.0, "Te": 0.0}, "lowest_empty_state_shares": {"Si": 0.02, "O": 0.22, "Hf": 0.01, "Ti": 0.75, "Te": 0.0}, "threshold_shift_V": -1.574, "largest_force_left_eV_per_angstrom": 0.087, "dopants": {"Te": {"effective_coordination_number": 2.99, "oxygen_bond_angstrom": 1.868, "share_of_its_oxygens_on_Si": 0.0, "share_of_its_oxygens_on_Hf": 0.67}, "Ti": {"effective_coordination_number": 4.22, "oxygen_bond_angstrom": 1.858, "share_of_its_oxygens_on_Si": 0.16, "share_of_its_oxygens_on_Hf": 0.72}}, "Si_O_Si_bridges": 45, "oxygens_on_one_Si": 6, "O_O_bonds": 0}, "structure_from_the_learned_potentials": {"cell_angstrom": [10.5, 10.5, 30.0], "elements": "Si Si O O Si O Si O Si Si O O O O O O Si O O Si O O Si O O O O O Si O O O O Si O O Si Si O O Si O Si Si O O Si Si O O O O O O Si O O O O O O O Si O O Si O Si Si O O Si O O O O O O Hf O Hf O O O Hf O O O O O O O Hf O O Hf O O O Hf O Hf Hf Hf Hf O Hf O Hf Hf O Hf O O O O O Hf O O Hf Hf O O Hf Hf O O O O O O O O O Hf Hf O O O Hf O Hf Hf O Ti O O O O Ti O O O Te O Ti O Ti Te O O Ti Ti O O O O", "tags": "010100001110000111011110010011111110011000011100010101100011100111101110222111122111211111221222111121221221211221212112212121111211122211211112111111111111111111111111", "positions_angstrom": [[4.026, 0.804, 6.363], [8.024, 3.886, 12.11], [7.85, 9.579, 5.517], [7.684, 6.799, 10.064], [6.425, 9.243, 6.275], [7.815, 1.216, 8.731], [9.622, 6.257, 6.192], [5.628, 2.714, 9.01], [4.782, 7.943, 11.059], [2.781, 2.544, 10.829], [1.279, 5.519, 11.907], [0.784, 2.546, 5.672], [5.471, 4.987, 5.723], [0.204, 5.222, 5.492], [9.85, 6.064, 7.811], [5.25, 7.688, 9.518], [6.878, 2.035, 9.801], [2.026, 9.946, 9.811], [6.724, 6.075, 7.784], [6.326, 6.487, 9.257], [10.398, 4.41, 9.965], [3.606, 3.867, 10.43], [0.423, 4.173, 11.489], [9.876, 7.841, 5.845], [8.093, 5.905, 5.683], [4.541, 9.499, 11.411], [2.8, 4.302, 5.611], [1.184, 4.244, 7.685], [7.53, 6.938, 11.674], [6.191, 0.959, 10.784], [1.595, 6.254, 9.382], [2.182, 1.999, 9.45], [8.449, 1.281, 14.938], [4.742, 4.042, 9.287], [5.664, 5.179, 9.937], [3.598, 0.368, 7.896], [8.024, 10.09, 8.64], [1.885, 6.696, 10.92], [6.002, 7.422, 12.019], [4.524, 2.376, 6.207], [1.084, 0.961, 5.975], [5.212, 10.276, 5.891], [9.383, 9.387, 6.087], [8.815, 9.545, 11.493], [8.86, 6.47, 20.516], [3.745, 1.523, 11.604], [1.238, 4.073, 6.073], [2.177, 0.593, 8.685], [4.113, 4.438, 7.864], [6.939, 9.025, 19.845], [6.049, 7.687, 5.876], [3.433, 7.043, 11.298], [2.629, 0.649, 5.495], [7.957, 9.522, 10.139], [8.779, 10.346, 14.224], [6.734, 9.429, 7.877], [9.28, 9.691, 7.692], [1.032, 0.646, 7.563], [7.682, 3.158, 10.679], [1.5, 2.966, 11.734], [1.042, 8.002, 11.26], [10.432, 10.447, 5.394], [4.257, 4.004, 6.307], [8.374, 0.087, 12.659], [9.639, 3.774, 12.37], [1.251, 9.603, 11.2], [10.236, 10.125, 11.027], [0.467, 5.274, 8.705], [5.009, 0.51, 11.78], [8.627, 8.048, 12.139], [1.881, 10.166, 12.55], [6.55, 6.152, 6.19], [5.438, 9.782, 23.794], [7.904, 8.363, 22.452], [2.888, 9.906, 23.907], [9.857, 10.237, 18.176], [5.613, 0.66, 13.272], [0.102, 1.179, 21.871], [10.373, 5.778, 16.704], [10.411, 9.933, 23.95], [9.74, 1.359, 23.598], [10.246, 9.812, 14.5], [0.234, 8.254, 21.992], [6.316, 3.012, 19.452], [9.507, 4.696, 23.465], [3.526, 4.861, 18.337], [5.832, 0.574, 18.055], [9.366, 3.833, 16.474], [3.012, 8.218, 18.494], [1.157, 6.445, 20.133], [2.999, 6.563, 23.835], [7.928, 4.511, 22.281], [2.34, 3.174, 18.56], [0.503, 3.022, 23.744], [8.372, 6.389, 23.925], [6.659, 9.967, 22.224], [3.381, 6.55, 16.206], [1.259, 2.776, 20.212], [5.371, 4.752, 21.85], [7.762, 10.339, 18.499], [5.467, 1.307, 21.989], [4.733, 8.271, 19.891], [4.143, 8.245, 23.346], [1.833, 3.018, 22.218], [4.908, 1.462, 19.821], [2.656, 8.272, 21.932], [1.544, 9.969, 22.301], [6.241, 6.518, 20.418], [4.195, 1.059, 23.598], [10.318, 1.274, 19.749], [8.996, 5.682, 18.206], [9.565, 8.038, 23.502], [0.312, 6.449, 23.806], [5.381, 8.308, 21.811], [2.733, 4.81, 21.991], [9.277, 3.541, 19.691], [5.72, 1.749, 24.606], [5.068, 4.804, 19.79], [6.09, 7.13, 15.535], [8.59, 2.969, 24.306], [6.869, 6.337, 22.408], [7.538, 6.99, 18.989], [7.978, 0.879, 22.876], [8.262, 1.793, 17.556], [4.262, 4.946, 23.5], [1.694, 9.916, 14.557], [5.577, 7.681, 18.13], [4.503, 9.482, 16.005], [0.149, 4.777, 21.78], [3.419, 3.023, 23.669], [1.19, 10.229, 20.018], [3.144, 0.987, 14.631], [0.54, 2.089, 17.837], [5.491, 6.775, 23.782], [2.673, 1.154, 22.077], [1.626, 6.473, 22.237], [7.886, 3.688, 18.325], [4.341, 10.138, 20.275], [5.951, 4.302, 24.286], [3.813, 3.133, 20.144], [4.279, 0.868, 16.635], [0.62, 1.875, 14.985], [1.201, 9.292, 18.173], [6.78, 2.816, 23.367], [1.992, 7.94, 14.317], [9.783, 2.116, 16.506], [3.417, 1.394, 18.363], [0.759, 7.402, 17.534], [5.641, 2.059, 15.66], [7.746, 5.473, 12.28], [4.751, 7.807, 16.557], [8.011, 8.393, 17.467], [3.731, 6.467, 20.118], [7.128, 3.184, 13.257], [2.284, 2.692, 14.685], [8.39, 0.766, 20.11], [10.097, 5.274, 19.977], [1.226, 5.217, 15.157], [7.769, 7.798, 15.743], [2.669, 6.222, 14.497], [6.552, 5.244, 18.304], [9.104, 6.678, 15.428], [6.669, 1.762, 14.274], [2.4, 6.375, 18.756], [1.937, 10.15, 16.571], [7.679, 9.332, 14.806], [2.956, 2.86, 16.417], [1.031, 4.862, 18.225]]}, "structure_after_r2SCAN": {"cell_angstrom": [10.5, 10.5, 30.0], "elements": "Si Si O O Si O Si O Si Si O O O O O O Si O O Si O O Si O O O O O Si O O O O Si O O Si Si O O Si O Si Si O O Si Si O O O O O O Si O O O O O O O Si O O Si O Si Si O O Si O O O O O O Hf O Hf O O O Hf O O O O O O O Hf O O Hf O O O Hf O Hf Hf Hf Hf O Hf O Hf Hf O Hf O O O O O Hf O O Hf Hf O O Hf Hf O O O O O O O O O Hf Hf O O O Hf O Hf Hf O Ti O O O O Ti O O O Te O Ti O Ti Te O O Ti Ti O O O O", "tags": "010100001110000111011110010011111110011000011100010101100011100111101110222111122111211111221222111121221221211221212112212121111211122211211112111111111111111111111111", "positions_angstrom": [[4.026, 0.804, 6.363], [8.011, 3.782, 12.201], [7.85, 9.579, 5.517], [7.704, 6.687, 10.065], [6.425, 9.243, 6.275], [7.815, 1.216, 8.731], [9.622, 6.257, 6.192], [5.628, 2.714, 9.01], [4.801, 7.89, 11.081], [2.771, 2.52, 10.822], [1.269, 5.489, 11.893], [0.784, 2.546, 5.672], [5.471, 4.987, 5.723], [0.204, 5.222, 5.492], [9.85, 6.064, 7.811], [5.288, 7.688, 9.533], [6.841, 1.987, 9.823], [2.005, 10.0, 9.858], [6.724, 6.075, 7.784], [6.332, 6.466, 9.263], [10.376, 4.408, 9.954], [3.624, 3.837, 10.458], [0.405, 4.148, 11.474], [9.876, 7.841, 5.845], [8.093, 5.905, 5.683], [4.498, 9.43, 11.456], [2.8, 4.302, 5.611], [1.184, 4.244, 7.685], [7.549, 6.826, 11.674], [6.111, 0.876, 10.738], [1.609, 6.231, 9.379], [2.218, 2.023, 9.402], [8.185, 0.807, 15.038], [4.732, 4.029, 9.293], [5.64, 5.174, 9.932], [3.598, 0.368, 7.896], [8.024, 10.09, 8.64], [1.91, 6.663, 10.925], [6.046, 7.386, 12.01], [4.524, 2.376, 6.207], [1.084, 0.961, 5.975], [5.212, 10.276, 5.891], [9.383, 9.387, 6.087], [8.804, 9.419, 11.472], [8.528, 6.03, 20.567], [3.688, 1.463, 11.608], [1.238, 4.073, 6.073], [2.177, 0.593, 8.685], [4.113, 4.438, 7.864], [6.666, 8.501, 19.85], [6.049, 7.687, 5.876], [3.47, 6.956, 11.285], [2.629, 0.649, 5.495], [7.958, 9.455, 10.107], [8.53, 9.922, 14.221], [6.734, 9.429, 7.877], [9.28, 9.691, 7.692], [1.032, 0.646, 7.563], [7.625, 3.056, 10.777], [1.474, 2.937, 11.694], [1.096, 7.987, 11.232], [10.432, 10.447, 5.394], [4.257, 4.004, 6.307], [8.231, -0.155, 12.669], [9.638, 3.735, 12.372], [1.23, 9.594, 11.245], [10.2, 10.074, 11.04], [0.467, 5.274, 8.705], [4.955, 0.452, 11.78], [8.71, 7.893, 12.069], [1.766, 10.112, 12.648], [6.55, 6.152, 6.19], [5.032, 9.379, 23.924], [7.497, 7.96, 22.582], [2.482, 9.502, 24.037], [9.542, 9.807, 18.245], [5.542, 0.631, 13.275], [-0.297, 0.797, 21.99], [10.092, 5.323, 16.8], [10.005, 9.53, 24.08], [9.333, 0.956, 23.728], [10.007, 9.398, 14.474], [-0.181, 7.84, 22.114], [6.034, 2.607, 19.615], [9.1, 4.293, 23.595], [3.221, 4.467, 18.441], [5.64, 0.248, 18.172], [9.214, 3.348, 16.512], [2.649, 7.832, 18.738], [0.808, 5.984, 20.251], [2.593, 6.16, 23.965], [7.522, 4.108, 22.411], [2.044, 2.758, 18.671], [0.097, 2.619, 23.874], [7.966, 5.986, 24.055], [6.253, 9.564, 22.354], [3.014, 6.341, 16.317], [0.932, 2.374, 20.314], [4.98, 4.367, 21.972], [7.491, 9.873, 18.599], [5.061, 0.904, 22.119], [4.43, 7.821, 20.0], [3.736, 7.842, 23.476], [1.426, 2.615, 22.348], [4.632, 1.093, 19.947], [2.249, 7.869, 22.062], [1.138, 9.566, 22.431], [5.913, 6.1, 20.498], [3.788, 0.656, 23.728], [9.992, 0.858, 19.88], [8.677, 5.189, 18.267], [9.159, 7.635, 23.632], [-0.094, 6.045, 23.936], [5.011, 7.857, 21.941], [2.327, 4.407, 22.121], [8.956, 3.071, 19.786], [5.314, 1.346, 24.736], [4.739, 4.4, 19.904], [5.775, 6.717, 15.553], [8.184, 2.565, 24.436], [6.462, 5.934, 22.538], [7.213, 6.531, 19.043], [7.572, 0.476, 23.006], [8.02, 1.368, 17.65], [3.856, 4.543, 23.63], [1.445, 9.594, 14.64], [5.21, 7.187, 18.21], [4.378, 9.188, 16.181], [-0.25, 4.359, 21.903], [3.013, 2.62, 23.799], [0.836, 9.82, 20.138], [2.996, 0.612, 14.836], [0.311, 1.608, 17.956], [5.085, 6.372, 23.912], [2.266, 0.751, 22.207], [1.22, 6.07, 22.367], [7.572, 3.23, 18.43], [4.223, 9.727, 20.385], [5.545, 3.898, 24.416], [3.488, 2.722, 20.252], [4.22, 0.581, 16.74], [0.448, 1.35, 15.099], [0.874, 8.842, 18.281], [6.374, 2.413, 23.497], [1.841, 7.644, 14.235], [9.566, 1.628, 16.632], [3.206, 1.017, 18.399], [0.424, 6.954, 17.674], [5.53, 1.864, 15.759], [7.675, 5.364, 12.312], [4.514, 7.448, 16.613], [7.658, 7.944, 17.461], [3.393, 6.034, 20.266], [7.22, 3.05, 13.406], [2.061, 2.267, 14.788], [8.059, 0.299, 20.216], [9.76, 4.82, 20.086], [0.95, 4.969, 15.181], [7.487, 7.354, 15.742], [2.433, 5.922, 14.585], [6.224, 4.787, 18.397], [8.792, 6.193, 15.512], [6.589, 1.628, 14.373], [2.078, 5.963, 18.897], [1.576, 9.59, 16.622], [7.458, 8.828, 14.679], [2.681, 2.599, 16.493], [0.739, 4.42, 18.303]]}, "run_times": ["melt and quench of 2 cells with the learned potential PET-MAD, 64 runs (168 atoms): 2,744 to 5,994 s each on 4 vCPUs (AMD EPYC, Intel Xeon).", "r²SCAN relaxation, 128 runs (168 atoms): 97 to 1,153 s each on 16 vCPUs (AMD EPYC, Intel Xeon).", "HSE06 single point, 4 runs (168 atoms): 422 to 689 s each on 16 vCPUs (AMD EPYC, Intel Xeon)."]}